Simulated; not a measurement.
{"formula": "TaNb2Te4S2", "space_group": "P3m1", "property": "Bader charges", "method": {"name": "r²SCAN+rVV10, with Bader's analysis of the density", "program": "our DFT code", "known_error": "In our tests on over 100 crystals, our DFT code's and VASP's mean charges of an element differed by 0.01 e in the median, and by about 0.3 e at most, in perchlorates, where our DFT code's match a calculation with all the electrons."}, "notes": ["A Bader charge is not an oxidation state: in a salt it's usually smaller, and in an alloy it also counts how the atoms share the space.", "Our own script averages the atoms' charges, and gives any maximum of the density on a bond between two like atoms of a non-metal or metalloid to those atoms.", "Electrons between the atoms, as in an electride, count as an atom's unless the density has a maximum there.", "The values leave out spin–orbit coupling.", "The remaining notes are on the crystal's structure and ground state.", "r²SCAN+rVV10 can give a metal moments that are too large, or that the real one lacks, and can choose the wrong order."], "caution": "The crystal's structure or ground state is in some doubt; see the notes after the results.", "structure": {"cell": {"a": 3.538, "c": 21.027}, "sites": [["Ta", "1a", 0, 0, 0], ["Nb", "1a", 0, 0, 0.342], ["Nb", "1b", "1/3", "2/3", 0.6849], ["Te", "1a", 0, 0, 0.5951], ["Te", "1a", 0, 0, 0.7748], ["Te", "1b", "1/3", "2/3", 0.2521], ["Te", "1b", "1/3", "2/3", 0.4318], ["S", "1b", "1/3", "2/3", 0.0709], ["S", "1b", "1/3", "2/3", 0.9287]], "relaxed_in": "r²SCAN+rVV10", "starting_structure": "a calculated one from the Alexandria database"}, "values": {"mean_charges_e": {"Ta": 1.9, "Nb": 1.15, "Te": -0.55, "S": -0.99}, "mean_basin_volumes_Å3": {"Ta": 13.8, "Nb": 15.4, "Te": 32.3, "S": 27.1}}, "ground_state": {"method": "r²SCAN+rVV10", "program": "our DFT code", "energy_above_hull_meV_per_atom": 108, "magnetic_order": "ferrimagnetic", "kind_of_order_is_decided_in_this_method": false}, "notes_on_the_results": {"notes": ["The remaining notes are on the crystal's structure and ground state.", "The magnetic order is undecided, since the lowest states are too close to rank with confidence."]}, "run_times": {"this_property": ["Our DFT code, r²SCAN+rVV10 single point with Bader charges (9 atoms, 450 k-points, spin-polarised): 89 s on 16 vCPUs (AMD EPYC)."]}}